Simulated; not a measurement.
{"formula": "Fr2RbGdF6", "space_group": "Fm-3m", "property": "band gap", "method": {"name": "HSE06, without phonons or spin–orbit coupling, but for the values that name the coupling", "program": "dft", "known_error": "In our tests on 19 halides to which it gave over 6 eV, HSE06 was 2 eV narrower than the measured gap on average."}, "notes": ["The least direct gap is taken within one spin.", "That is with the moments along c, and is only an estimate, since a magnet's band edges may be other states in the two methods.", "The remaining notes are on the crystal's structure and ground state.", "Nearly all the compounds of Fr from which the hull is built are copies of like elements' compounds, so a missing competing phase is likelier than usual.", "r²SCAN can choose the wrong magnetic order, or give one to a crystal that really has none."], "caution": "The crystal's structure or ground state is in some doubt; see the notes after the results.", "values": {"band_gap_eV": 7.53, "gap_type": "indirect, but nearly direct", "valence_top_at": "X", "conduction_bottom_at": "Γ", "least_direct_gap_eV": 7.54, "least_direct_gap_at": "Γ", "band_gap_with_spin_orbit_eV": 7.33}, "structure": {"cell": {"a": 9.783}, "sites": [["Fr", "8c", 0.25, 0.25, 0.25], ["Rb", "4a", 0, 0, 0], ["Gd", "4b", 0.5, 0.5, 0.5], ["F", "24e", 0.2739, 0, 0]], "relaxed_in": "r²SCAN", "starting_structure": "a guess, made by putting other elements into another crystal's structure, with its cell estimated from like compounds, by learned potentials and a fit to DFT's volumes"}, "ground_state": {"method": "r²SCAN", "program": "dft", "energy_above_hull_meV_per_atom": 0, "band_gap_eV": 5.79, "band_gap_with_spin_orbit_eV": 5.59, "magnetic_order": "ferromagnetic", "kind_of_order_is_decided_in_this_method": false}, "notes_on_the_results": {"notes": ["Both edges belong to the majority spin.", "The gap with spin–orbit coupling is HSE06's, less the 0.20 eV that the coupling takes from the gap in r²SCAN on this structure.", "The remaining notes are on the crystal's structure and ground state.", "The magnetic order is undecided, since the lowest states are too close to rank with confidence.", "The gap depends on the order: in r²SCAN and on the same k-points, another state, with opposed spins and no net moment, has a gap that is 0.07 eV wider."]}, "run_times": {"this_property": ["HSE06 single point with band energies (10 atoms, 3×3×3 k-mesh, bands at 3 k-points, spin-polarised): 23 s on 16 vCPUs (Intel Xeon)."]}}